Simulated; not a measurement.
{"formula": "RbCl", "space_group": "Fm-3m", "property": "relaxed structure and ground state", "method": {"name": "optB88-vdW", "program": "VASP 6.6.1", "in_general": "The crystal is relaxed with density functional theory in VASP, a plane-wave PAW code, using optB88-vdW, a nonlocal van der Waals functional, with spin. DFT starts from a learned potential's guess (PET-MAD or PET-OMat) where that lies near the starting structure, and from the starting structure too where the guess goes far. A few collinear magnetic orders are tried wherever a moment survives, and the relaxation keeps the starting symmetry unless such an order lowers it. All this is at 0 K, for perfectly ordered crystals, without zero-point energy, spin–orbit coupling or a Hubbard U. VASP gives the energies, forces and stresses, and our own optimiser moves the atoms and the cell, with the stress corrected for the finite cutoff."}, "structure": {"cell": {"a": 6.557}, "sites": [["Rb", "4a", 0, 0, 0], ["Cl", "4b", 0.5, 0.5, 0.5]], "relaxed_in": "optB88-vdW", "starting_structure": "a measured one from the Crystallography Open Database", "before_relaxation": {"space_group": "Fm-3m", "cell": {"a": 6.579}, "sites": [["Rb", "4a", 0, 0, 0], ["Cl", "4b", 0.5, 0.5, 0.5]]}}, "values": {"volume_Å3_per_atom": 35.24, "density_g_per_cm3": 2.85, "formation_energy_eV_per_atom": -2.208, "band_gap_eV": 4.88, "least_direct_gap_eV": 4.88, "magnetic_order": "none"}, "measured": ["Measured at an unlisted temperature: a = 6.579 Å (source paper unknown; COD 9009736). That cell is probably in the old kX units, and so may be 0.2% too short. The relaxed volume is 1.0% smaller."], "notes_on_the_results": {"notes": ["Relaxed RbCl: space group Fm-3m, 2 atoms in the primitive cell, 35.24 Å³ per atom, 2.85 g/cm³", "Neighbours: Rb has 6 Cl at 3.28 Å [RbCl₆ octahedron]. Cl has 6 Rb at 3.28 Å.", "Formation energy: −2.208 eV per atom, from bcc Rb (space group Im-3m) and Cl₂ molecules.", "Magnetism: no moments survive from a start with parallel spins.", "Band gap (optB88-vdW): 4.88 eV, direct, at Γ."]}, "run_times": {"this_calculation": ["VASP, optB88-vdW single point (2 atoms, 4×4×4 k-mesh, spin-polarised, light settings): 14 s on 16 vCPUs (AMD EPYC).", "The learned potential PET-OMat, finite-difference Hessian to precondition DFT's relaxation, 2 runs (2 atoms): 10 s each on 4 vCPUs (AMD EPYC).", "VASP, optB88-vdW relaxation, 2 runs (2 atoms): 39 s (4×4×4 k-mesh, 4 steps) and 44 s (7×7×7 k-mesh, 3 steps) on 16 vCPUs (AMD EPYC).", "VASP, optB88-vdW single point with band energies (2 atoms, 5×5×5 k-mesh, bands at 49 k-points): 22 s on 16 vCPUs (AMD EPYC).", "Together these used 33 vCPU-minutes."]}}